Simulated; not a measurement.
{"formula": "SrO2", "space_group": "I4/mmm", "property": "Bader charges", "method": {"name": "r²SCAN, with Bader's analysis of the density", "program": "our DFT code", "known_error": "In our tests on over 100 crystals, our DFT code's and VASP's mean charges of an element differed by 0.01 e in the median, and by about 0.3 e at most, in perchlorates, where our DFT code's match a calculation with all the electrons."}, "notes": ["A Bader charge is not an oxidation state: in a salt it's usually smaller, and in an alloy it also counts how the atoms share the space.", "Our own script averages the atoms' charges, and gives any maximum of the density on a bond between two like atoms of a non-metal or metalloid to those atoms.", "The remaining notes are on the crystal's structure and ground state.", "A real form can lie above another if it is made at high pressure or temperature. DFT can also misrank two forms, as r²SCAN puts rutile above anatase, and hcp Co above bcc.", "The gap in r²SCAN is typically 20 to 30% too narrow, by our tests."], "structure": {"cell": {"a": 3.538, "c": 6.674}, "sites": [["Sr", "2a", 0, 0, 0], ["O", "4e", 0, 0, 0.3885]], "relaxed_in": "r²SCAN", "starting_structure": "a measured one from the Crystallography Open Database"}, "values": {"mean_charges_e": {"Sr": 1.64, "O": -0.82}, "mean_basin_volumes_Å3": {"Sr": 15.6, "O": 13.1}}, "ground_state": {"method": "r²SCAN", "program": "our DFT code", "energy_above_hull_meV_per_atom": 9, "magnetic_order": "none"}, "notes_on_the_results": {"notes": ["The remaining notes are on the crystal's structure and ground state.", "The crystal lies 9 meV per atom above another structure of this formula, one from OQMD in space group C2/c."]}, "run_times": {"this_property": ["Our DFT code, r²SCAN single point with Bader charges (3 atoms, 864 k-points): 3 s on 4 vCPUs (Intel Xeon)."]}}